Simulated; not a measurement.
{"formula": "Fr2NiF4", "space_group": "I4/mmm", "property": "magnetic ground state among collinear orders", "method": {"name": "r²SCAN+U (U = 2.4 eV on Ni)", "program": "dft", "known_error": "On oxides and halides with a U in our tests, it told rightly whether a magnet has a net moment or is an antiferromagnet in 158 of 184, missed measured ordered moments by 0.3 μB on average, and gave an order to 10 of 11 that really have none."}, "notes": ["The moments are spins alone, and a site's is that within a sphere whose radius is about 0.4 of its atom's shortest bond.", "The values with spin–orbit coupling rest on a further run, with no atom moved and the spins started along c. All the others leave it out.", "Nearly all the compounds of Fr from which the hull is built are copies of like elements' compounds, so a missing competing phase is likelier than usual.", "In our tests on five chlorides and bromides, the gap in r²SCAN with a U was up to 1.5 eV too narrow. We have tested no fluoride, whose gap may be several eV too narrow."], "caution": "Some of these results are doubtful; see the notes after them.", "values": {"magnetic_order": "antiferromagnetic", "kind_of_order_is_decided_in_this_method": true, "net_moment_μB_per_formula_unit": 0.0, "site_moments_μB": {"Ni": [1.73, -1.73]}, "with_spin_orbit": {"sizes_of_spin_moments_μB": {"Ni": 1.73}}, "without_it_on_the_same_k_points": {"sizes_of_spin_moments_μB": {"Ni": 1.73}}, "list_of_orders": [{"order": "the ground state's order (spins opposed in all of the Ni–Ni pairs at 4.26 Å and half at 8.15 Å)", "energy_meV_per_magnetic_atom": -35}, {"order": "spins opposed in half of the Ni–Ni pairs at 4.26 Å and half at 8.15 Å", "energy_meV_per_magnetic_atom": -17.7}, {"order": "spins opposed in none of the Ni–Ni pairs at 4.26 Å and all at 8.15 Å", "energy_meV_per_magnetic_atom": -0.3}, {"order": "parallel spins", "energy_meV_per_magnetic_atom": 0}]}, "structure": {"cell": {"a": 4.257, "c": 15.151}, "sites": [["Fr", "4e", 0, 0, 0.3519], ["Ni", "2a", 0, 0, 0], ["F", "4c", 0, 0.5, 0], ["F", "4e", 0, 0, 0.1298]], "relaxed_in": "r²SCAN+U (U = 2.4 eV on Ni)", "starting_structure": "a guess, made by putting other elements into another crystal's structure, with its cell estimated from like compounds, by learned potentials and a fit to DFT's volumes"}, "ground_state": {"method": "r²SCAN+U", "program": "dft", "energy_above_hull_meV_per_atom": 9}, "notes_on_the_results": {"notes": ["By their coarse meshes of k-points, the list's energies can be several meV off.", "Spins are opposed in all of the Ni–Ni pairs at 4.26 Å and in none at 6.02 Å. The spins form alternating (110) layers, 3.0 Å apart. The pairs that F bridges at over 140° are Ni–F–Ni at 4.26 Å (180°), all opposed.", "This is the lowest state found from five collinear starts. The list's distances and energies, per Ni, are from rougher runs with fewer k-points, on the structure relaxed from parallel spins. With the full k-points, and relaxed only where that promised a gain, this state lies 35 meV per Ni below parallel spins. Relaxing this order promised next to no gain, so its structure is the one to which the parallel start relaxed. The list leaves out the state without moments, which lies at +2313."]}}